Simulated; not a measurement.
{"series": "Core levels after adsorption of HBr on metals with adsorbed O", "what_changes": "the metal, with its usual cover of O", "about": "These values are gathered from the members' own records, and the series may have further members that aren't given here. A pair of members is compared in the methods that have both. The methods disagree on it if two put it in opposite orders, each by more than any stated margin, and it's otherwise too close to tell if one is within that margin. Signs are counted likewise. A percentage is null where the mean size is within the margin. Agreement between methods doesn't show that they're right.", "quantities": [{"quantity": "Br 3d5/2 binding energy from the Fermi level, in eV", "methods_and_checks": ["Plane-wave PAW DFT in VASP 6.6.1, as the difference of total energies with and without a core hole, corrected on a surface for the hole's periodic images. Each functional takes the same structure, which r²SCAN+rVV10 in our DFT code relaxed, mostly from a learned potential's proposal. Each element's binding energies are tied to one measured line, so the functionals' agreement on their size shows little, and it's their changes between members that test them. The runs have a frozen core, and on our test molecules r²SCAN's 2p shifts of Al, Si, P and S were on average 6 to 7% larger than all-electron PySCF's, by up to 0.6 eV, and some metals' were off by as large a share or more. A small shift whose initial- and final-state parts nearly cancel can be off by a larger one. A member with unlike atoms of an element gives the sort that its note names. Unless the quantity names an element, that atom can be of another element from one member to the next, as the one that binds comes first. Outside metals each face has its own zero, its vacuum level, so a change of binding energy between faces includes that of their potentials, and spectra wouldn't show it as it stands. Members can differ in their site and coverage, and their own records have the known errors."], "members": [{"member": "Ru(0001), with a quarter layer of O in hcp hollows (2×2)", "note": "3d5/2 of Br in HBr, bonded to H, and to Ru of the surface; its own record has a doubt", "r²SCAN": 70.52, "RPBE": 70.54, "PBEsol": 70.44}, {"member": "Ir(111), with a quarter layer of O in fcc hollows (2×2)", "note": "3d5/2 of Br in HBr, bonded to H, and to Ir of the surface", "r²SCAN": 70.23, "RPBE": 70.29, "PBEsol": 70.2}], "agreement": {"margin": 0.1, "all methods": {"on_each_member's_sign": {"agree": 2, "disagree": 0}, "on_each_pair's_order": {"agree": 1, "disagree": 0}}, "RPBE against r²SCAN": {"on_each_member's_sign": {"agree": 2, "disagree": 0}, "on_each_pair's_order": {"agree": 1, "disagree": 0}, "mean_difference": 0.04, "mean_absolute_difference_as_percent_of_the_mean_size": 0.1, "mean_absolute_difference_in_changes_between_members_as_percent_of_their_mean_size": 13.8}, "PBEsol against r²SCAN": {"on_each_member's_sign": {"agree": 2, "disagree": 0}, "on_each_pair's_order": {"agree": 1, "disagree": 0}, "mean_difference": -0.055, "mean_absolute_difference_as_percent_of_the_mean_size": 0.1, "mean_absolute_difference_in_changes_between_members_as_percent_of_their_mean_size": 17.2}}}, {"quantity": "shift from free HBr's Br bonded to H, in eV", "methods_and_checks": ["Plane-wave PAW DFT in VASP 6.6.1, as the difference of total energies with and without a core hole, corrected on a surface for the hole's periodic images. Each functional takes the same structure, which r²SCAN+rVV10 in our DFT code relaxed, mostly from a learned potential's proposal. Each element's binding energies are tied to one measured line, so the functionals' agreement on their size shows little, and it's their changes between members that test them. The runs have a frozen core, and on our test molecules r²SCAN's 2p shifts of Al, Si, P and S were on average 6 to 7% larger than all-electron PySCF's, by up to 0.6 eV, and some metals' were off by as large a share or more. A small shift whose initial- and final-state parts nearly cancel can be off by a larger one. A member with unlike atoms of an element gives the sort that its note names. Unless the quantity names an element, that atom can be of another element from one member to the next, as the one that binds comes first. Outside metals each face has its own zero, its vacuum level, so a change of binding energy between faces includes that of their potentials, and spectra wouldn't show it as it stands. Members can differ in their site and coverage, and their own records have the known errors."], "members": [{"member": "Ru(0001), with a quarter layer of O in hcp hollows (2×2)", "note": "3d5/2 of Br in HBr, bonded to H, and to Ru of the surface; counted from free HBr's Br bonded to H; its own record has a doubt", "r²SCAN": -1.63, "RPBE": -1.8, "PBEsol": -1.62}, {"member": "Ir(111), with a quarter layer of O in fcc hollows (2×2)", "note": "3d5/2 of Br in HBr, bonded to H, and to Ir of the surface; counted from free HBr's Br bonded to H", "r²SCAN": -1.42, "RPBE": -1.6, "PBEsol": -1.43}], "agreement": {"margin": 0.1, "all methods": {"on_each_member's_sign": {"agree": 2, "disagree": 0}, "on_each_pair's_order": {"agree": 1, "disagree": 0}}, "RPBE against r²SCAN": {"on_each_member's_sign": {"agree": 2, "disagree": 0}, "on_each_pair's_order": {"agree": 1, "disagree": 0}, "mean_difference": -0.175, "mean_absolute_difference_as_percent_of_the_mean_size": 11.5, "mean_absolute_difference_in_changes_between_members_as_percent_of_their_mean_size": 4.8}, "PBEsol against r²SCAN": {"on_each_member's_sign": {"agree": 2, "disagree": 0}, "on_each_pair's_order": {"agree": 1, "disagree": 0}, "mean_difference": 0.0, "mean_absolute_difference_as_percent_of_the_mean_size": 0.7, "mean_absolute_difference_in_changes_between_members_as_percent_of_their_mean_size": 9.5}}}, {"quantity": "shift from the substrate's own line, of a surface atom that the species has changed, in eV", "methods_and_checks": ["Plane-wave PAW DFT in VASP 6.6.1, as the difference of total energies with and without a core hole, corrected on a surface for the hole's periodic images. Each functional takes the same structure, which r²SCAN+rVV10 in our DFT code relaxed, mostly from a learned potential's proposal. Each element's binding energies are tied to one measured line, so the functionals' agreement on their size shows little, and it's their changes between members that test them. The runs have a frozen core, and on our test molecules r²SCAN's 2p shifts of Al, Si, P and S were on average 6 to 7% larger than all-electron PySCF's, by up to 0.6 eV, and some metals' were off by as large a share or more. A small shift whose initial- and final-state parts nearly cancel can be off by a larger one. A member with unlike atoms of an element gives the sort that its note names. Unless the quantity names an element, that atom can be of another element from one member to the next, as the one that binds comes first. Outside metals each face has its own zero, its vacuum level, so a change of binding energy between faces includes that of their potentials, and spectra wouldn't show it as it stands. Members can differ in their site and coverage, and their own records have the known errors."], "members": [{"member": "Ru(0001), with a quarter layer of O in hcp hollows (2×2)", "note": "3d5/2 of surface Ru bonded to 9 Ru, and to Br of the species; its own record has a doubt", "r²SCAN": -0.4, "RPBE": -0.37, "PBEsol": -0.34}, {"member": "Ir(111), with a quarter layer of O in fcc hollows (2×2)", "note": "4f7/2 of surface Ir bonded to 9 Ir, and to Br of the species", "r²SCAN": -0.46, "RPBE": -0.46, "PBEsol": -0.43}], "agreement": {"margin": 0.1, "all methods": {"on_each_member's_sign": {"agree": 2, "disagree": 0}, "on_each_pair's_order": {"agree": 0, "disagree": 0, "too_close_to_tell": 1}}, "RPBE against r²SCAN": {"on_each_member's_sign": {"agree": 2, "disagree": 0}, "on_each_pair's_order": {"agree": 0, "disagree": 0, "too_close_to_tell": 1}, "mean_difference": 0.015, "mean_absolute_difference_as_percent_of_the_mean_size": 3.5, "mean_absolute_difference_in_changes_between_members_as_percent_of_their_mean_size": null}, "PBEsol against r²SCAN": {"on_each_member's_sign": {"agree": 2, "disagree": 0}, "on_each_pair's_order": {"agree": 0, "disagree": 0, "too_close_to_tell": 1}, "mean_difference": 0.045, "mean_absolute_difference_as_percent_of_the_mean_size": 10.5, "mean_absolute_difference_in_changes_between_members_as_percent_of_their_mean_size": null}}}]}